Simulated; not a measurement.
{"material": "amorphous Nd₂O₃ on GaN", "family": "amorphous insulators on GaN and silicon carbide", "design": {"channel": "GaN", "host": "Nd", "guest": null, "share": 0.5, "nitrogen": 0}, "what": "one cell of amorphous Nd₂O₃", "formula": "Nd38O57", "method": "Quenched from the melt with the learned potential PET-MAD, which also gave the vibrations, and relaxed with its cell in r²SCAN (our DFT code). The gap with vibrations is from one snapshot, so its difference from the gap at rest is noisy. A gap is at Γ. It passes over one filled level for every 20 anions, and up to as many empty ones that are spread over fewer than ten atoms. The optical permittivity is from r²SCAN in VASP.", "check_against_measurements": {"summary": "Barriers for holes were compared with 18 photoemission values from three groups, mostly of simple oxides on GaN. A change of insulator within one group's values was 0.63 eV off, against 1.03 eV for predicting no change, but among the metal oxides alone it was hardly better than predicting no change. Barriers for electrons failed the same check (1.6 eV off, no better than no change), and oxynitrides, the interface's own dipole and the other properties are unchecked.", "properties": {"barrier for holes": {"bar": "missed, with an error in a change of 0.63 eV, where 0.5 was allowed and predicting no change gives 1.03", "least_change_taken_as_resolved": "0.65 eV"}}, "failed": {"barrier for electrons": "an error in a change of 1.63 eV, against a bar of 0.50 and 1.60 for predicting no change"}}, "known_limit": "Against 12 measured cases on GaN and SiC, ten of this method's conduction edges were within about 0.8 eV, as often high as low. MgO's was about 3 eV too low, and that of an oxide of Al and Ti 1.5 eV too high. So a change in the barrier for electrons between insulators was no better than predicting none. Where our DFT code holds a lanthanide's 4f shell in the core, it uses pslibrary's PAW files with an added f projector. That projector was set by agreement with VASP, so a repeat in VASP isn't wholly independent.", "caveats": ["The learned potential treated Nd as La. DFT has Nd with its 4f shell in the core, so the edges leave out any 4f levels.", "By our own rule, a cell is partly crystallised if its cations' strongest Bragg peak is over half a perfect crystal's. Glassy ones have 0.15 to 0.4 of it, and some lie between.", "The hybrid's gaps of these glasses can miss those of real films by about 2 eV either way. Silica's is 9.9 eV against a measured 8.9 (Afanas'ev and Stesmans, 2000), and MgO's barriers on GaN are 2.3 eV for holes and 0.1 for electrons, against a measured 1.2 and 2.8 (Supardan and colleagues, 2019)."], "quench_ps": 13.8, "partly_crystallised": false, "density_g_cm3": 6.546, "optical_permittivity_zz": 4.104, "gap_ev": {"r2scan": 3.714, "hse06": 4.649, "dielectric_dependent_pbe0": 5.322, "dielectric_dependent_pbe0_with_vibrations": 5.12}, "cations": {"Nd": {"anions_around": 6.079, "median_bond_angstrom": 2.391}}, "largest_force_left_ev_angstrom": 0.026, "structure_from_learned_potential": {"lattice_angstrom": [[11.98, 0.0, 0.0], [0.0, 11.98, 0.0], [0.0, 0.0, 11.98]], "sites_fractional": [["O", 0.1056, 0.0751, 0.5789], ["Nd", 0.6816, 0.7319, 0.1704], ["Nd", 0.8826, 0.4196, 0.7394], ["O", 0.33, 0.2483, 0.3589], ["Nd", 0.4095, 0.6508, 0.8633], ["Nd", 0.1183, 0.0295, 0.1973], ["O", 0.0742, 0.9415, 0.367], ["O", 0.2881, 0.5062, 0.7757], ["O", 0.788, 0.4561, 0.5578], ["O", 0.0144, 0.6453, 0.3709], ["Nd", 0.6244, 0.9166, 0.9166], ["O", 0.2938, 0.7905, 0.9608], ["Nd", 0.2255, 0.8741, 0.8049], ["O", 0.6128, 0.3938, 0.3974], ["Nd", 0.2012, 0.3191, 0.2052], ["Nd", 0.3919, 0.8665, 0.1211], ["Nd", 0.646, 0.2756, 0.9068], ["O", 0.8013, 0.6068, 0.7647], ["Nd", 0.1855, 0.2584, 0.4952], ["O", 0.5285, 0.2673, 0.0719], ["Nd", 0.9678, 0.4716, 0.4629], ["Nd", 0.1407, 0.6915, 0.0377], ["O", 0.479, 0.2195, 0.8257], ["O", 0.5209, 0.7282, 0.0566], ["O", 0.2928, 0.0594, 0.8098], ["O", 0.8045, 0.4094, 0.9265], ["O", 0.7795, 0.1033, 0.5286], ["O", 0.5903, 0.7327, 0.8379], ["Nd", 0.1898, 0.5997, 0.311], ["O", 0.2595, 0.7215, 0.4553], ["Nd", 0.9767, 0.6995, 0.7599], ["O", 0.6069, 0.7501, 0.516], ["O", 0.0862, 0.4772, 0.165], ["O", 0.3159, 0.0521, 0.1784], ["O", 0.6597, 0.5264, 0.1175], ["O", 0.8423, 0.9853, 0.3185], ["O", 0.0644, 0.8488, 0.137], ["O", 0.611, 0.9855, 0.7254], ["Nd", 0.4402, 0.0874, 0.335], ["Nd", 0.4404, 0.5608, 0.1354], ["Nd", 0.4241, 0.4166, 0.416], ["Nd", 0.3809, 0.1572, 0.9905], ["O", 0.2923, 0.5546, 0.0058], ["O", 0.2068, 0.2582, 0.0208], ["O", 0.9884, 0.2857, 0.5204], ["Nd", 0.6952, 0.2768, 0.5375], ["O", 0.0909, 0.1893, 0.3117], ["Nd", 0.918, 0.2133, 0.969], ["Nd", 0.4282, 0.3843, 0.7141], ["O", 0.5455, 0.4739, 0.8579], ["O", 0.5223, 0.6026, 0.3225], ["O", 0.8699, 0.6831, 0.1191], ["O", 0.0665, 0.8082, 0.8968], ["O", 0.3375, 0.7463, 0.7191], ["O", 0.0441, 0.5749, 0.908], ["Nd", 0.69, 0.5755, 0.9238], ["Nd", 0.2259, 0.6039, 0.615], ["O", 0.3736, 0.9931, 0.5012], ["O", 0.8043, 0.2694, 0.1292], ["O", 0.7582, 0.7551, 0.3431], ["Nd", 0.7541, 0.0741, 0.1677], ["O", 0.9744, 0.0635, 0.8453], ["O", 0.625, 0.1478, 0.3012], ["O", 0.8251, 0.4757, 0.3067], ["Nd", 0.8927, 0.4937, 0.1319], ["Nd", 0.1281, 0.1556, 0.7579], ["Nd", 0.4462, 0.0901, 0.6768], ["O", 0.9529, 0.0702, 0.0963], ["Nd", 0.7033, 0.9281, 0.4411], ["O", 0.1806, 0.4544, 0.4492], ["O", 0.1179, 0.7891, 0.6555], ["O", 0.5046, 0.2516, 0.5745], ["Nd", 0.6949, 0.5736, 0.4236], ["O", 0.7468, 0.1041, 0.9399], ["Nd", 0.6977, 0.7615, 0.6843], ["O", 0.3142, 0.7058, 0.2045], ["Nd", 0.9427, 0.7995, 0.2895], ["O", 0.8113, 0.8627, 0.8285], ["O", 0.3275, 0.459, 0.2502], ["O", 0.8143, 0.8846, 0.5876], ["O", 0.7556, 0.2574, 0.7302], ["Nd", 0.9568, 0.1017, 0.4423], ["Nd", 0.9237, 0.909, 0.9811], ["Nd", 0.6504, 0.3424, 0.2121], ["Nd", 0.8048, 0.0431, 0.7216], ["O", 0.5151, 0.8927, 0.2903], ["Nd", 0.1703, 0.4319, 0.9079], ["O", 0.7397, 0.8966, 0.0815], ["O", 0.4732, 0.9919, 0.9959], ["O", 0.0278, 0.31, 0.8309], ["O", 0.2684, 0.2663, 0.6698], ["Nd", 0.1898, 0.9021, 0.5127], ["O", 0.0249, 0.5426, 0.6453], ["Nd", 0.447, 0.7557, 0.4133], ["O", 0.4089, 0.5205, 0.5696]]}, "structure_after_r2scan": {"lattice_angstrom": [[11.708, -0.07, -0.415], [-0.07, 11.505, -0.144], [-0.415, -0.144, 12.056]], "sites_fractional": [["O", 0.1108, 0.0732, 0.5706], ["Nd", 0.6735, 0.7203, 0.1682], ["Nd", 0.8998, 0.4453, 0.7499], ["O", 0.3335, 0.2443, 0.3686], ["Nd", 0.4119, 0.6514, 0.8834], ["Nd", 0.1141, 0.0231, 0.1975], ["O", 0.0724, 0.9279, 0.3573], ["O", 0.2932, 0.5019, 0.7828], ["O", 0.8031, 0.4568, 0.5655], ["O", 0.0007, 0.6206, 0.322], ["Nd", 0.6219, 0.9389, 0.9186], ["O", 0.2852, 0.7967, 0.9673], ["Nd", 0.2201, 0.873, 0.8064], ["O", 0.6134, 0.3869, 0.4176], ["Nd", 0.2043, 0.3043, 0.2027], ["Nd", 0.3922, 0.8639, 0.1242], ["Nd", 0.6387, 0.3203, 0.9505], ["O", 0.7903, 0.6246, 0.7536], ["Nd", 0.1883, 0.2584, 0.4918], ["O", 0.4993, 0.3165, 0.0872], ["Nd", 0.9696, 0.4714, 0.4634], ["Nd", 0.1255, 0.6883, 0.0176], ["O", 0.4897, 0.223, 0.8438], ["O", 0.5018, 0.7099, 0.0705], ["O", 0.2939, 0.0592, 0.8172], ["O", 0.8189, 0.4224, 0.9335], ["O", 0.7834, 0.0903, 0.5277], ["O", 0.5889, 0.7432, 0.8625], ["Nd", 0.189, 0.5917, 0.3052], ["O", 0.2613, 0.713, 0.4597], ["Nd", 0.95, 0.7444, 0.7104], ["O", 0.6054, 0.744, 0.5078], ["O", 0.0863, 0.4564, 0.1548], ["O", 0.3098, 0.0512, 0.1839], ["O", 0.6601, 0.516, 0.1094], ["O", 0.8385, 0.9782, 0.309], ["O", 0.0496, 0.8433, 0.1199], ["O", 0.5992, 0.9785, 0.7206], ["Nd", 0.4465, 0.0859, 0.3342], ["Nd", 0.4455, 0.5256, 0.1329], ["Nd", 0.4274, 0.4166, 0.426], ["Nd", 0.3866, 0.1604, 0.991], ["O", 0.2894, 0.5585, 0.0153], ["O", 0.215, 0.2533, 0.0193], ["O", 0.9897, 0.2824, 0.5083], ["Nd", 0.7109, 0.2767, 0.5553], ["O", 0.0908, 0.183, 0.3142], ["Nd", 0.9097, 0.221, 0.9471], ["Nd", 0.4385, 0.389, 0.723], ["O", 0.5563, 0.4862, 0.8696], ["O", 0.5299, 0.5868, 0.3161], ["O", 0.8514, 0.6689, 0.0948], ["O", 0.0508, 0.8068, 0.8756], ["O", 0.3423, 0.7499, 0.7334], ["O", 0.0393, 0.556, 0.8948], ["Nd", 0.7242, 0.6048, 0.9257], ["Nd", 0.2291, 0.6083, 0.621], ["O", 0.3799, 0.9947, 0.4959], ["O", 0.7832, 0.2774, 0.1147], ["O", 0.7652, 0.7398, 0.3415], ["Nd", 0.7546, 0.0746, 0.1578], ["O", 0.974, 0.0608, 0.8335], ["O", 0.6272, 0.1509, 0.2863], ["O", 0.8128, 0.4582, 0.3159], ["Nd", 0.8891, 0.4817, 0.1472], ["Nd", 0.1279, 0.1539, 0.7483], ["Nd", 0.4395, 0.0984, 0.6761], ["O", 0.9559, 0.0841, 0.0877], ["Nd", 0.7098, 0.9095, 0.4347], ["O", 0.1785, 0.4579, 0.4555], ["O", 0.1222, 0.8046, 0.642], ["O", 0.5187, 0.2542, 0.5923], ["Nd", 0.6983, 0.5748, 0.4369], ["O", 0.747, 0.1027, 0.935], ["Nd", 0.6571, 0.7743, 0.6918], ["O", 0.3092, 0.726, 0.2299], ["Nd", 0.9375, 0.7942, 0.2656], ["O", 0.7964, 0.8672, 0.8251], ["O", 0.3245, 0.4543, 0.2575], ["O", 0.8161, 0.8573, 0.6003], ["O", 0.7873, 0.2569, 0.7392], ["Nd", 0.9582, 0.0951, 0.4371], ["Nd", 0.9212, 0.9171, 0.9705], ["Nd", 0.653, 0.3452, 0.2366], ["Nd", 0.7967, 0.0454, 0.7217], ["O", 0.5266, 0.8906, 0.2987], ["Nd", 0.1785, 0.4246, 0.9101], ["O", 0.7435, 0.8879, 0.076], ["O", 0.5018, 0.0096, 0.0408], ["O", 0.0353, 0.3075, 0.8195], ["O", 0.2816, 0.2548, 0.6675], ["Nd", 0.1996, 0.9011, 0.5027], ["O", 0.0224, 0.567, 0.6339], ["Nd", 0.4402, 0.7468, 0.3951], ["O", 0.4134, 0.5202, 0.5811]]}, "run_times": ["r²SCAN and HSE06 on the channel's crystal in our DFT code (4 atoms): 11 s on 16 vCPUs (Intel Xeon).", "melt, quench and vibrations of the glass with PET-MAD, 6 runs (95 atoms): 1,860 to 2,078 s each on 4 vCPUs (AMD EPYC).", "r²SCAN relaxation of the glass in our DFT code, 6 runs (95 atoms): 143 to 691 s each on 16 vCPUs (AMD EPYC, Intel Xeon).", "levels of the glass in our DFT code, once with HSE06 and twice with dielectric-dependent PBE0, 6 runs (95 atoms): 255 to 420 s each on 16 vCPUs (AMD EPYC, Intel Xeon).", "melt and quench of the insulator on the channel with PET-MAD, 10 runs (277 atoms): 751 to 1,693 s each on 16 vCPUs (AMD EPYC, Intel Xeon).", "r²SCAN relaxation of the stack in our DFT code, 10 runs (367 atoms): 500 to 1,508 s each on 16 vCPUs (AMD EPYC, Intel Xeon)."]}